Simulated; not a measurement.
{"formula": "C6H6O7", "space_group": "P2_12_12_1", "property": "effective masses", "method": {"name": "r²SCAN+rVV10 without spin–orbit coupling or phonons, as the bare bands' conductivity masses, averaged over each edge's carriers at 300 K", "program": "The DFT code and BoltzTraP2 26.3.1"}, "notes": ["A carrier's mass is the harmonic mean over directions.", "The distance to the next band is the least at one k-point, among the states within 0.1 eV of the edge.", "A density-of-states mass gives the effective density of states at 300 K, and can lie under the conductivity mass where a band isn't parabolic.", "Coordinates of k are in the reciprocal axes of the conventional cell.", "The remaining notes are on the crystal's structure and ground state.", "In a crystal of molecules, the gap in r²SCAN+rVV10 was typically 35 to 45% narrower than by G₀W₀ in our tests."], "values": {"electron_mass_mₑ": 8.1, "electron_masses_by_direction_mₑ": {"along c": 6.0, "along b": 6.3, "along a": 23}, "electron_density_of_states_mass_mₑ": 9.1, "effective_density_of_conduction_states_at_300_K_per_cm3": 6.9e+20, "conduction_bottom_at": "Γ", "distance_to_the_next_conduction_band_eV": 0.0, "hole_mass_mₑ": 14, "hole_masses_by_direction_mₑ": {"along a": 10, "along b": 12, "along c": 40}, "hole_density_of_states_mass_mₑ": 13, "effective_density_of_valence_states_at_300_K_per_cm3": 1.1e+21, "valence_top_at": "near k = (0.42, 0, 0)", "distance_to_the_next_valence_band_eV": 0.0}, "structure": {"cell": {"a": 6.191, "b": 8.369, "c": 13.269}, "sites": [["C", "4a", 0.0412, 0.0059, 0.1917], ["C", "4a", 0.1094, 0.4756, 0.5292], ["C", "4a", 0.1394, 0.8536, 0.1525], ["C", "4a", 0.1731, 0.3839, 0.4347], ["C", "4a", 0.1822, 0.356, 0.8634], ["C", "4a", 0.1948, 0.4907, 0.3389], ["H", "4a", 0.0653, 0.0177, 0.2728], ["H", "4a", 0.0493, 0.624, 0.7849], ["H", "4a", 0.1219, 0.106, 0.155], ["H", "4a", 0.1819, 0.6864, 0.9476], ["H", "4a", 0.2319, 0.5806, 0.6428], ["H", "4a", 0.22, 0.1453, 0.9125], ["O", "4a", 0.0006, 0.7791, 0.09], ["O", "4a", 0.0127, 0.8497, 0.6413], ["O", "4a", 0.0798, 0.986, 0.9453], ["O", "4a", 0.1896, 0.7609, 0.3933], ["O", "4a", 0.1863, 0.2057, 0.6698], ["O", "4a", 0.1986, 0.5994, 0.7643], ["O", "4a", 0.2251, 0.4613, 0.0748]], "relaxed_in": "r²SCAN+rVV10", "starting_structure": "a measured one from the Crystallography Open Database"}, "ground_state": {"method": "r²SCAN+rVV10", "program": "dft", "energy_above_hull_meV_per_atom": 155, "magnetic_order": "none"}, "notes_on_the_results": {"notes": ["The remaining notes are on the crystal's structure and ground state.", "Its volume ends 6% smaller than in the measured structure from which it began. The calculation leaves out thermal and zero-point expansion."], "on_the_method": {"known_error": "We have no test on crystals of molecules or on bands as narrow as its electrons' and holes', whose masses depend strongly on the functional, and whose real carriers often hop as small polarons."}}, "run_times": {"this_property": ["r²SCAN+rVV10 single point with band energies, 6 runs (76 atoms, 18 k-points): from 12 s (bands at 2 k-points) to 7.6 min (bands at 320 k-points) on 16 vCPUs, summing to 20 min.", "BoltzTraP2, band interpolation and Boltzmann transport (76 atoms, 12 bands, 275 irreducible k-points): 4 s on 4 vCPUs (AMD EPYC).", "Together these used 5.3 vCPU-hours."]}}